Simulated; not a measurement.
{"formula": "SrY", "space_group": "P4/nmm", "property": "a calculation that gave no result", "of": {"calculation": "magnetocrystalline anisotropy", "settings": {"functional": "r2SCAN", "self-consistent": false}}, "method": {"name": "magnetocrystalline anisotropy, for the crystal as relaxed in r²SCAN", "program": "dft"}, "notes": ["The remaining notes are on the crystal's structure and ground state.", "r²SCAN can give a metal moments that are too large, or that the real one lacks, and can choose the wrong order."], "caution": "The crystal's structure or ground state is in some doubt; see the notes after the results.", "structure": {"origin_choice": 2, "cell": {"a": 4.083, "c": 10.436}, "sites": [["Sr", "2c", 0.25, 0.25, 0.1602], ["Y", "2c", 0.25, 0.25, 0.5911]], "relaxed_in": "r²SCAN", "starting_structure": "a calculated one from the Alexandria database"}, "ground_state": {"method": "r²SCAN", "program": "dft", "energy_above_hull_meV_per_atom": 130, "magnetic_order": "antiferromagnetic", "kind_of_order_is_decided_in_this_method": false}, "notes_on_the_results": {"notes": ["The anisotropy is not settled, since the spins' response to spin–orbit coupling could not be solved.", "The remaining notes are on the crystal's structure and ground state.", "The magnetic order is undecided, since the lowest states are too close to rank with confidence."]}, "run_times": {"this_calculation": ["r²SCAN single point with force-theorem magnetic anisotropy, stopped by an error (8 atoms, 162 k-points, spin-polarised): 32 s on 16 vCPUs (AMD EPYC)."]}}